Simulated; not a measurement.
{"formula": "Li2PbGeS4", "space_group": "I-42m", "property": "relaxed structure and ground state", "method": {"name": "r²SCAN+rVV10", "program": "dft", "spin_orbit_shift_from": {"band gap": "r²SCAN+rVV10+SOC", "formation energy": "r²SCAN+rVV10+SOC"}, "in_general": "The crystal is relaxed with density functional theory in a plane-wave PAW code, using r²SCAN+rVV10, with spin. That is r²SCAN, a meta-GGA functional, with the nonlocal rVV10 term for dispersion forces. DFT starts from a learned potential's guess (PET-MAD or PET-OMat) where that lies near the starting structure, and from the starting structure too where the guess goes far. A few collinear magnetic orders are tried wherever a moment survives, and the relaxation keeps the starting symmetry unless such an order lowers it. All this is at 0 K, for perfectly ordered crystals, without zero-point energy, spin–orbit coupling or a Hubbard U."}, "values": {"volume_Å3_per_atom": 20.58, "density_g_per_cm3": 4.25, "formation_energy_eV_per_atom": -0.958, "cohesive_energy_eV_per_atom": 3.8, "band_gap_eV": 2.61, "least_direct_gap_eV": 2.68, "formation_energy_with_spin_orbit_eV_per_atom": -0.923, "band_gap_with_spin_orbit_eV": 1.76, "magnetic_order": "none"}, "structure": {"cell": {"a": 6.508, "c": 7.777}, "sites": [["Li", "4d", 0, 0.5, 0.25], ["Pb", "2a", 0, 0, 0], ["Ge", "2b", 0, 0, 0.5], ["S", "8i", 0.1976, 0.1976, 0.3376]], "relaxed_in": "r²SCAN+rVV10", "starting_structure": "a measured one from the Crystallography Open Database", "before_relaxation": {"space_group": "I-42m", "cell": {"a": 6.522, "c": 7.76}, "sites": [["Li", "4d", 0, 0.5, 0.25], ["Pb", "2a", 0, 0, 0], ["Ge", "2b", 0, 0, 0.5], ["S", "8i", 0.197, 0.197, 0.3376]]}}, "measured": ["Measured at an unlisted temperature: a = 6.522 Å and c = 7.760 Å (Aitken et al., Chemistry of Materials, 2001; COD 4002652). The relaxed volume is 0.2% smaller. In the measured cell, the relaxed fractional coordinates put every atom within 0.01 Å of its measured place."], "notes_on_the_results": {"notes": ["Relaxed Li₂PbGeS₄: space group I-42m, 8 atoms in the primitive cell, 20.58 Å³ per atom, 4.25 g/cm³", "Neighbours: Li has 4 S at 2.45 Å [LiS₄, with angles of 94 and 148°]. Pb has 8 S (4 at 3.06 and 4 at 3.19 Å) [PbS₈ triangular dodecahedron]. Ge has 4 S at 2.21 Å [GeS₄ tetrahedron]. S has 1 Ge at 2.21 Å, 2 Li at 2.45 Å and 2 Pb at 3.06 and 3.19 Å. The shortest Li–Pb distance is 3.79 Å, Li–Ge 3.79 Å, Li–Li 3.89 Å and Pb–Ge 3.89 Å.", "Formation energy: −0.958 eV per atom, from bcc Li (space group Im-3m), fcc Pb (space group Fm-3m), Ge (space group Fd-3m) and orthorhombic S₈ (space group Fddd).", "Magnetism: no moments survive from a start with parallel spins.", "Band gap (r²SCAN+rVV10): 2.61 eV, indirect, from the zone-boundary point k = (0.5, 0, 0.5) to a point near k = (0.29, 0.29, 0.57). The least direct gap is 2.68 eV, at a point near k = (0.7, 0, 0.17). Here k is in the reciprocal axes of the conventional cell.", "Band gap in r²SCAN+rVV10, with spin–orbit coupling: 1.76 eV, against 2.61 eV without it. With it the least direct gap is 1.83 eV.", "In r²SCAN+rVV10 the coupling raises the formation energy by 0.035 eV per atom, to −0.923."]}, "run_times": {"this_calculation": ["The learned potential PET-MAD, first guess at the structure, which DFT may not use (8 atoms): 10 s on 4 vCPUs (Intel Xeon).", "r²SCAN+rVV10 single point, 2 runs (8 atoms): 10 s (45 k-points) and 27 s (75 k-points, spin-polarised) on 4 vCPUs (Intel Xeon).", "r²SCAN+rVV10 relaxation (8 atoms, 75 k-points, 6 steps): 50 s on 4 vCPUs (Intel Xeon).", "r²SCAN+rVV10 relaxation (8 atoms, 6×6×6 k-mesh, 3 steps): 8 s on 16 vCPUs (AMD EPYC).", "r²SCAN+rVV10 single point with band energies, 4 runs (8 atoms, 75 k-points): from 10 s (bands at 60 k-points) to 23 s (bands at 38 k-points) on 4 vCPUs, summing to 57 s.", "r²SCAN+rVV10+SOC single point with band energies (8 atoms, 45 k-points, bands at 11 k-points): 43 s on 4 vCPUs (Intel Xeon).", "r²SCAN+rVV10+SOC single point with band energies (8 atoms, 45 k-points, with a search for the band edges over many further k-points): 23 s on 16 vCPUs (AMD EPYC).", "Together these used 21 vCPU-minutes."]}}